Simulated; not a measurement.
{"formula": "TaPt9Zn2", "space_group": "P4/mmm", "property": "electric field gradients and quadrupole couplings", "method": {"name": "r²SCAN", "program": "dft", "known_error": "These runs use's own PAW data, which differ from the ground state's."}, "notes": ["The gradients are for atoms at rest. Vzz is the tensor's principal value of largest size. A coupling is the size of eQVzz/h, for the isotope's tabulated quadrupole moment Q (Stone, IAEA, INDC(NDS)-0833, 2021). A site's number counts its element's sites in the structure's order.", "Spin–orbit coupling is left out, which can move the gradients at and beside Ta and Pt. In our tests it moved some heavy elements' by next to nothing, and Bi's in Bi₂Se₃ by over half."], "caution": "Some of these results are doubtful; see the notes after them.", "values": {"sites": {"Ta": {"Vzz_1e21_V_per_m2": -2.68, "asymmetry": 0.0, "isotope": "181Ta", "quadrupole_coupling_size_MHz": 205, "highest_NQR_line_MHz": 44.0}, "Pt1": {"Vzz_1e21_V_per_m2": -9.06, "asymmetry": 0.0, "Vzz_axis": "along c"}, "Pt2": {"Vzz_1e21_V_per_m2": -7.64, "asymmetry": 0.31, "Vzz_axis": "at right angles to c"}, "Pt3": {"Vzz_1e21_V_per_m2": -5.95, "asymmetry": 0.0, "Vzz_axis": "along c"}, "Pt4": {"Vzz_1e21_V_per_m2": -7.53, "asymmetry": 0.17, "Vzz_axis": "at right angles to c"}, "Zn": {"Vzz_1e21_V_per_m2": 0.44, "asymmetry": 0.0, "isotope": "67Zn", "quadrupole_coupling_size_MHz": 1.31, "highest_NQR_line_MHz": 0.393}}}, "structure": {"cell": {"a": 3.929, "c": 11.694}, "sites": [["Ta", "1a", 0, 0, 0], ["Pt", "1c", 0.5, 0.5, 0], ["Pt", "2e", 0, 0.5, 0.5], ["Pt", "2h", 0.5, 0.5, 0.3339], ["Pt", "4i", 0, 0.5, 0.1662], ["Zn", "2g", 0, 0, 0.3402]], "relaxed_in": "r²SCAN", "starting_structure": "a calculated one from the Alexandria database"}, "ground_state": {"method": "r²SCAN", "program": "dft", "energy_above_hull_meV_per_atom": 1, "magnetic_order": "none"}, "notes_on_the_results": {"notes": ["At Pt2, a coarser mesh of k-points changes the gradient by 6%.", "By Löwdin's projections in the DFT code, Pt1's d orbitals hold 8.93 electrons, and dxy + dx²−y² − (dxz + dyz)/2 − dz² is −0.05, with z along the axis of Vzz; Pt2's d orbitals hold 9.06 electrons, and dxy + dx²−y² − (dxz + dyz)/2 − dz² is +0.13, with z along the axis of Vzz; Pt4's d orbitals hold 8.97 electrons, and dxy + dx²−y² − (dxz + dyz)/2 − dz² is +0.03, with z along the axis of Vzz. These counts move charge from anions to cations, so they compare only between sites with like neighbours, and to about 0.03 electron. A positive imbalance makes Vzz more positive, but uneven p orbitals, which aren't counted, often outweigh it.", "The gradient at Pt1, Pt2, Pt3 and Pt4 is what is left of large parts that cancel.", "At Ta and Zn, a coarser mesh of k-points may change the gradient by up to a quarter, or by 0.04 × 10²¹ V/m² where it is small.", "We haven't compared a gradient at Pt1, Pt2, Pt3 and Pt4 with measurement, so the known error doesn't cover it."]}, "run_times": {"this_property": ["r²SCAN single point with electric field gradients (12 atoms, 1,024 k-points): 2.0 min on 4 vCPUs (Intel Xeon).", "r²SCAN single point with electric field gradients on a coarser k-mesh as a check (12 atoms, 486 k-points): 19 s on 4 vCPUs (Intel Xeon).", "r²SCAN single point (12 atoms, 486 k-points): 31 s on 4 vCPUs (AMD EPYC).", "Together these used 11 vCPU-minutes."]}}